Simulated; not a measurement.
{"formula": "GaVO4", "space_group": "Cmcm", "property": "Raman spectrum", "method": {"name": "harmonic modes at Γ, from force constants, Born charges and Raman tensors by perturbation theory in r²SCAN, with Placzek's formula for a powder's areas at 532 nm and 300 K, off resonance", "program": "The DFT code, with our own scripts for the modes, their symmetries and their areas", "known_error": "In our tests on 40 insulators, half of 110 measured Raman lines were met within 1.4%, and nine in ten within 7%; the line of largest area was the one that is measured strongest in 8 of 10 crystals (whose spectra we took from memory), and no efficiency was set against a measured one."}, "notes": ["Strongest means of largest area. Widths aren't calculated, and a narrow line may stand taller.", "Only a few kinds of bond are examined in naming a mode's motion, so it may also stretch others.", "The remaining notes are on the crystal's structure and ground state.", "In our tests on thirteen oxides of pentavalent V, the gap in r²SCAN was from 13% narrower than the measured one to 30% wider, and more often wider."], "structure": {"cell": {"a": 5.576, "b": 8.194, "c": 6.017}, "sites": [["Ga", "4a", 0, 0, 0], ["V", "4c", 0, 0.3579, 0.25], ["O", "8f", 0, 0.238, 0.0297], ["O", "8g", 0.2338, 0.9794, 0.25]], "relaxed_in": "r²SCAN", "starting_structure": "a calculated one from the Alexandria database"}, "values": {"lines_allowed_by_symmetry": 15, "strongest_line_cm-1": 949, "strongest_line_percent_of_area": 41, "strongest_line_efficiency_1e-9_per_cm_per_sr": 400, "total_efficiency_1e-9_per_cm_per_sr": 980, "lines": [{"frequency_cm-1": 169, "symmetry": "B3g", "area_percent_of_strongest": 1, "kinetic_energy_and_motion": "O 54%, V 46%; shifts VO₄ groups"}, {"frequency_cm-1": 198, "symmetry": "B1g", "area_percent_of_strongest": "<1", "kinetic_energy_and_motion": "O 73%, V 27%"}, {"frequency_cm-1": 231, "symmetry": "Ag", "area_percent_of_strongest": 2, "kinetic_energy_and_motion": "V 55%, O 45%; shifts VO₄ groups"}, {"frequency_cm-1": 234, "symmetry": "B1g", "area_percent_of_strongest": 5, "kinetic_energy_and_motion": "O 74%, V 26%"}, {"frequency_cm-1": 282, "symmetry": "B2g", "area_percent_of_strongest": "<1", "kinetic_energy_and_motion": "O 100%; turns VO₄ groups"}, {"frequency_cm-1": 368, "symmetry": "B3g", "area_percent_of_strongest": 5, "kinetic_energy_and_motion": "O 78%, V 22%; bends VO₄ groups"}, {"frequency_cm-1": 382, "symmetry": "Ag", "area_percent_of_strongest": 31, "kinetic_energy_and_motion": "O 96%; bends VO₄ groups"}, {"frequency_cm-1": 389, "symmetry": "B2g", "area_percent_of_strongest": 42, "kinetic_energy_and_motion": "O 100%; bends VO₄ groups"}, {"frequency_cm-1": 416, "symmetry": "Ag", "area_percent_of_strongest": 33, "kinetic_energy_and_motion": "O 91%; bends VO₄ groups"}, {"frequency_cm-1": 418, "symmetry": "B1g", "area_percent_of_strongest": 1, "kinetic_energy_and_motion": "O 91%; bends VO₄ groups"}, {"frequency_cm-1": 461, "symmetry": "B3g", "area_percent_of_strongest": 3, "kinetic_energy_and_motion": "O 99%; stretches Ga–O"}, {"frequency_cm-1": 641, "symmetry": "B1g", "area_percent_of_strongest": 5, "kinetic_energy_and_motion": "O 63%, V 37%; stretches V–O antisymmetrically"}, {"frequency_cm-1": 763, "symmetry": "Ag", "area_percent_of_strongest": 5, "kinetic_energy_and_motion": "O 78%, V 22%; stretches V–O antisymmetrically"}, {"frequency_cm-1": 937, "symmetry": "B3g", "area_percent_of_strongest": 10, "kinetic_energy_and_motion": "O 69%, V 31%; stretches V–O antisymmetrically"}, {"frequency_cm-1": 949, "symmetry": "Ag", "area_percent_of_strongest": 100, "kinetic_energy_and_motion": "O 90%; stretches V–O"}], "optical_modes_by_where_symmetry_allows_them": {"Raman": "5Ag + 4B1g + 2B2g + 4B3g", "infrared": "5B1u + 6B2u + 4B3u", "neither Raman nor infrared": "3Au"}, "mean_electronic_permittivity": 4.14}, "ground_state": {"method": "r²SCAN", "program": "dft", "energy_above_hull_meV_per_atom": 0, "magnetic_order": "none"}, "notes_on_the_results": {"notes": ["In the vibration at 949 cm⁻¹, with the largest move of an atom taken as 0.1 Å, the first-order changes of length include +0.02 to +0.12 Å for V–O (1.65 to 1.79 Å long, and changing most at 1.65) and −0.07 to −0.03 Å for Ga–O (1.96 to 2.00 Å long, and changing most at 1.96).", "For the three strongest lines, the sites with at least 15% of the kinetic energy are: O1 (78%) in the Ag line at 949 cm⁻¹; O2 (56%) and O1 (44%) in the B2g line at 389 cm⁻¹; O1 (91%) in the Ag line at 416 cm⁻¹. An element's sites are numbered in the structure's order.", "A separate calculation of its harmonic spectrum, by frozen waves, found no imaginary mode at its own wavevectors."]}, "run_times": {"this_property": ["r²SCAN DFPT Γ-point phonons, permittivity and Born charges with their ground state (12 atoms, 60 k-points, further k-points of its own for the field's response): 12 s on 16 vCPUs (AMD EPYC).", "r²SCAN DFPT Raman tensors and χ⁽²⁾ with their ground state (12 atoms, 48 k-points, further k-points of its own for the field's response): 25 s on 16 vCPUs (AMD EPYC).", "Together these used 9.9 vCPU-minutes."]}}